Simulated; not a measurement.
{"formula": "Cs2V5O13", "space_group": "I4mm", "property": "orbital make-up of the electronic states", "method": {"name": "r²SCAN+U (U = 1 eV on V), with Löwdin's projections of the states", "program": "our DFT code", "known_error": "In our tests on eleven compounds of Cr to Ni, VASP's U, which acts on other orbitals than our DFT code's, gave the d states 1 to 9 points more of the valence edge, in one made the lowest empty state another band's, and moved the d states' centre up by up to 0.4 eV and the anion's p down by up to 0.6 in the five where those were compared, while another choice of orbitals often changes a share by 10 to 60% of itself."}, "notes": ["Our DFT code projects the states on free atoms' orbitals, made orthogonal by Löwdin's method, and our own script averages over energy, so counts and shares are approximate.", "A shell's centre is the mean energy of the middle 80% of its filled states, over all its element's atoms, and its marks are the means around their 10% and 90% points. Its count includes its share of the bonds, so a formally empty shell has one too.", "What a shell has below the lowest energy that is counted, as in the 2s bands of N, O and F, is left out, so its count can be short.", "Energies are from the valence-band top, and states are counted down to −12 eV, or −17 for Cs 5p. A shell may have gaps between its marks, so its centre is a mean and needn't be a level. Weight in a distant band can pull a mark far out, and the centre too.", "The U lowers the filled states of the shell that it acts on and raises the empty ones, so these figures depend on its size.", "The shares of the highest filled and the lowest empty state are means over any states that are degenerate with them. Those within 0.3 eV can differ, since a flatter band nearby can outweigh that state.", "The rest of the states lies in shells that aren't named, such as most elements' outer s, or in no orbital, as between the atoms. Most metals' empty p shells aren't projected on, so their neighbours' counts and shares take in part of that weight.", "The empty d shell of Cs isn't projected on, so the other atoms' shares take in part of that weight.", "These states are calculated without spin–orbit coupling, which would split Cs 5p.", "The remaining notes are on the crystal's structure and ground state.", "r²SCAN+U can choose the wrong magnetic order, or give one to a crystal that really has none.", "A U can give moments to a compound with one d electron that really has none, as it does the metal SrVO₃, and VO₂, whose ions really pair."], "caution": "The crystal's structure or ground state is in some doubt; see the notes after the results.", "structure": {"cell": {"a": 7.812, "c": 11.732}, "sites": [["Cs", "4b", 0, 0.5, 0], ["V", "2a", 0, 0, 0.1046], ["V", "8c", 0.2228, 0.2228, 0.7512], ["O", "2a", 0, 0, 0.9687], ["O", "8c", 0.17, 0.17, 0.1477], ["O", "8c", 0.2147, 0.2147, 0.3745], ["O", "8d", 0.2666, 0, 0.7333]], "relaxed_in": "r²SCAN+U (U = 1 eV on V)", "starting_structure": "a calculated one from the Materials Project"}, "values": {"filled_shells": {"Cs 5p": {"electrons_per_atom": 6.0, "centre_eV": -7.25, "lower_mark_eV": -7.4, "upper_mark_eV": -6.2}, "V 3d": {"electrons_per_atom": 2.9, "centre_eV": -4.57, "lower_mark_eV": -5.9, "upper_mark_eV": -2.3}, "O 2p": {"electrons_per_atom": 4.8, "centre_eV": -3.78, "lower_mark_eV": -5.6, "upper_mark_eV": -2.2}}, "shares_within_0.3_eV_of_the_valence_band_top_percent": {"V 3d": 84, "O 2p": 15, "the rest": 2}, "shares_within_0.3_eV_of_the_conduction_band_bottom_percent": {"V 3d": 77, "O 2p": 19, "the rest": 5}, "shares_of_the_highest_filled_state_percent": {"V 3d": 83, "O 2p": 16, "the rest": 2}, "shares_of_the_lowest_empty_state_percent": {"V 3d": 82, "O 2p": 12, "the rest": 7}}, "ground_state": {"method": "r²SCAN+U", "program": "our DFT code", "energy_above_hull_meV_per_atom": 0, "magnetic_order": "antiferromagnetic"}, "notes_on_the_results": {"notes": ["The highest energy at which Cs 5p holds most of the states is −7.14 eV, and the next band begins 1.05 eV above that.", "The remaining notes are on the crystal's structure and ground state.", "The electrons with a U may settle in several states, and this is the lowest that a search found in this cell."]}, "run_times": {"this_property": ["Our DFT code, r²SCAN+U single point with density of states (40 atoms, 3×3×3 k-mesh, 245-point k-mesh for the density of states, spin-polarised): 6.4 min on 16 vCPUs (AMD EPYC)."]}}